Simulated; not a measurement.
{"formula": "NaRa4Bi3O12", "space_group": "Im-3m", "property": "refractive index and optical absorption", "method": {"name": "r²SCAN by independent particles, moved to HSE06's gap, without excitons, local fields, phonons or spin–orbit coupling", "program": "dft", "known_error": "In our tests on 54 crystals with direct gaps over 1.2 eV, it missed the refractive index measured below the gap by 3% on average, while Abbe numbers were about a quarter too high, and absorption near the edge was often only half the measured."}, "notes": ["If p, d or f levels of Bi form a band edge, spin–orbit coupling mixes them, which can brighten a weak or forbidden transition, though not one that parity forbids.", "The onsets share the error of HSE06's gap. In our tests on 150 semiconductors to which it gave 1 to 4 eV, HSE06 missed the measured gap by 0.3 eV on average, and was up to about 1 eV too narrow in ionic ones.", "The remaining notes are on the crystal's structure and ground state.", "Nearly all the compounds of Ra from which the hull is built are copies of like elements' compounds, so a missing competing phase is likelier than usual."], "caution": "Some of these results are doubtful; see the notes after them.", "values": {"refractive_index_at_long_wavelengths": 2.13, "electronic_permittivity": 4.56, "refractive_index_at_589_nm": 2.29, "abbe_number": null, "onset_of_direct_absorption_at_1_per_μm_eV": 2.33, "onset_above_band_gap_eV": 0.39, "onset_of_direct_absorption_at_10_per_μm_eV": 3.28, "direct_absorption_at_589_nm_per_μm": 0.014, "efficiency_of_an_ideal_solar_cell_0.5_μm_thick_by_direct_absorption_percent": 13.0}, "structure": {"cell": {"a": 8.665}, "sites": [["Na", "2a", 0, 0, 0], ["Ra", "8c", 0.25, 0.25, 0.25], ["Bi", "6b", 0, 0.5, 0.5], ["O", "12d", 0.25, 0, 0.5], ["O", "12e", 0.2684, 0, 0]], "relaxed_in": "r²SCAN", "starting_structure": "a guess, made by putting other elements into another crystal's structure, with its cell estimated from like compounds, by learned potentials and a fit to DFT's volumes"}, "ground_state": {"method": "r²SCAN", "program": "dft", "energy_above_hull_meV_per_atom": 0, "magnetic_order": "none"}, "notes_on_the_results": {"notes": ["Every transition is moved up by 0.97 eV, which makes the least direct gap 1.97 eV, as in HSE06. The band gap in HSE06 is 1.94 eV, and without phonons nothing is absorbed between the two. The calculated cell is nearly 4 copies of a smaller one, whose bands it folds together, so the least direct gap here may be an indirect gap of that smaller cell.", "The transition across r²SCAN's least direct gap, at Γ in this cell's folded zone, is forbidden or nearly so: its Kane energy 2|p|²/m is under 0.01 eV. The first transition at that point whose mean Kane energy is 1 eV or more lies 0.36 eV higher.", "Direct absorption that is under 1 per μm, but can still matter in a thick piece, begins at the least direct gap of 1.97 eV.", "Up to 9 eV, the mean ε₂, smoothed by 0.1 eV, has peaks of 2.1 at 4.8 eV, 3.5 at 7.1 eV and 4.9 at 8.6 eV.", "Light of 589 nm lies above the direct gap, so the index there is the real part of a complex one, which we haven't tested and which can change fast with the wavelength. The index rises by 0.1455 from 656 to 486 nm, for an Abbe number of 8.9, which doesn't count, since the crystal absorbs at or near those wavelengths.", "Sunlight (AM1.5G) offers 16.0 mA/cm² above the band gap of 1.94 eV, of which a film 500 nm thick on a mirror, with no reflection at its front, absorbs 8.7. With only the radiative loss of a perfect absorber with that gap, a film's efficiency would be 13.0%.", "The remaining notes are on the crystal's structure and ground state.", "At its size, the gap in r²SCAN is typically 20 to 40% too narrow, by our tests, and can be under half the real one."]}, "run_times": {"this_property": ["HSE06 single point (20 atoms, 32 k-points): 36 s on 16 vCPUs (Intel Xeon).", "r²SCAN single point with independent-particle optics, 2 runs (20 atoms, 5×5×5 k-mesh): 34 s (1 k-point for the optics, 47 empty bands) and 9.2 min (87 empty bands, k·p interpolation between the k-points) on 4 vCPUs (Intel Xeon).", "Together these used 49 vCPU-minutes."]}}